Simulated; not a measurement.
{"formula": "La2Rh4As3P", "space_group": "P-4m2", "property": "altermagnetism and spin splitting", "method": {"name": "r²SCAN", "program": "dft", "known_error": "Its classing of a given order agreed with a second analysis for all 137 antiferromagnets in our tests, so it is as sure as the calculated order and structure."}, "caution": "The crystal's structure or ground state is in some doubt; see the notes after the results.", "structure": {"cell": {"a": 4.318, "c": 9.783}, "sites": [["La", "2g", 0, 0.5, 0.2594], ["Rh", "1a", 0, 0, 0], ["Rh", "1b", 0.5, 0.5, 0], ["Rh", "2g", 0, 0.5, 0.6074], ["As", "1c", 0.5, 0.5, 0.5], ["As", "2g", 0, 0.5, 0.8634], ["P", "1d", 0, 0, 0.5]], "relaxed_in": "r²SCAN", "starting_structure": "a calculated one from the Alexandria database"}, "values": {"is_altermagnet": false, "largest_spin_moment_within_a_sphere_μB": 0.3}, "ground_state": {"method": "r²SCAN", "program": "dft", "energy_above_hull_meV_per_atom": 43, "magnetic_order": "antiferromagnetic", "kind_of_order_is_decided_in_this_method": false}, "notes_on_the_results": {"notes": ["In the calculated order, spins are parallel out to 9.66 Å, and opposed in all of the Rh1–Rh1 pairs at 9.78 Å and in all of the Rh2–Rh2 pairs at 9.78 Å. An element's sites are numbered as they come in the structure. The real crystal's pattern can be another.", "It isn't an altermagnet, since a translation takes one spin's atoms to the other's, which makes the two spins' bands the same at every k-point. None of the orders that were searched is one.", "The remaining notes are on the crystal's structure and ground state.", "The magnetic order is undecided, since the lowest states are too close to rank with confidence. DFT often gives a metal weak moments that the real one lacks, so this one's may not be real."]}}